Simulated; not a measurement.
{"formula": "Zr4MnGa3", "space_group": "Pmm2", "property": "relaxed structure and formation energy", "method": {"name": "r²SCAN", "program": "dft", "known_error": "On magnetic metals in our tests, it missed measured formation enthalpies by 0.08 eV per atom and volumes by 2% on average. Its competing phases and elements may have used any of our builds. Put on one zero, their energies agreed within 0.13 meV per atom in nine of ten, but about one magnetic run in fifty ended in another state."}, "notes": ["A learned potential took the relaxation's first steps, and DFT finished it. No distortion of lower symmetry was looked for, except any that an order of spins or orbitals brings, so the crystal may be unstable against one.", "The hull is built from a list of measured and predicted phases of these elements, in the same method. Most of those were relaxed by a learned potential and then loosely by DFT, which in a few left the potential's cell as it was.", "In our tests the cohesive energies of 22 transition metals missed by 0.4 eV per atom on average, and a compound carries its elements' errors in proportion.", "The states at the Fermi level are averaged over about 0.1 eV.", "A label such as Zr1 counts that element's sites, in the structure's order.", "The formation energy is relative to ω-Zr (lower in r²SCAN than its usual form), antiferromagnetic δ-Mn (lower in r²SCAN than its usual form) and α-Ga.", "Our list of phases has no other structure of this formula, so none was compared.", "r²SCAN can give a metal moments that are too large, or that the real one lacks, and can choose the wrong order."], "values": {"formation_energy_eV_per_atom": -0.531, "energy_above_hull_meV_per_atom": 57, "cohesive_energy_eV_per_atom": 4.84, "band_gap_eV": 0.0, "states_at_fermi_level_per_eV_per_atom": 0.6, "unenhanced_sommerfeld_coefficient_mJ_per_K2_per_mol_of_atoms": 1.4, "density_g_per_cm3": 6.8, "volume_Å3_per_atom": 19.2, "magnetic_order": "antiferromagnetic", "kind_of_order_is_decided_in_this_method": true, "net_moment_μB_per_formula_unit": 0.0, "dimensions_of_bonding": 3, "is_polar": true, "nearest_neighbours_Å": {"Ga–Ga": 2.52, "Mn–Ga": 2.55, "Zr–Ga": 2.81, "Zr–Mn": 2.81}, "neighbours": {"Zr1": "6 Ga (4 at 2.82 and 2 at 3.01 Å), 1 Mn at 2.85 Å and 6 Zr (4 at 3.47 and 2 at 3.61 Å)", "Zr2": "7 Ga (4 at 2.81, 1 at 2.83 and 2 at 2.99 Å) and 6 Zr (4 at 3.46 and 2 at 3.61 Å)", "Zr3": "5 Ga (4 at 2.81 and 1 at 2.83 Å), 2 Mn at 3.01 Å and 6 Zr (4 at 3.46 and 2 at 3.61 Å)", "Zr4": "4 Mn at 2.81 Å, 3 Ga (1 at 2.88 and 2 at 3.01 Å) and 6 Zr (4 at 3.47 and 2 at 3.61 Å)", "Mn": "2 Ga at 2.55 Å (100° apart) and 7 Zr (4 at 2.81, 1 at 2.85 and 2 at 3.01 Å)", "Ga1": "2 Mn at 2.55 Å (100° apart) and 7 Zr (4 at 2.81, 1 at 2.83 and 2 at 3.01 Å)", "Ga2 and Ga3": "2 Ga at 2.52 Å (101° apart) and 7 Zr at 2.81 to 3.01 Å"}, "shortest_distances_of_other_pairs_Å": {"Mn–Mn": 3.8}, "lowest_mixture_of_other_formulas": [{"formula": "ZrGa", "space_group": "I4_1/amd", "share_of_atoms": 0.5, "formation_energy_eV_per_atom": -0.724, "structure_is_from": "the Materials Project"}, {"formula": "Zr3Ga2", "space_group": "P4/mbm", "share_of_atoms": 0.312, "formation_energy_eV_per_atom": -0.619, "structure_is_from": "the Materials Project"}, {"formula": "ZrMn2", "space_group": "P6_3/mmc", "share_of_atoms": 0.188, "formation_energy_eV_per_atom": -0.171, "structure_is_from": "the Materials Project"}], "energy_above_that_mixture_meV_per_atom": 57}, "structure": {"cell": {"a": 3.804, "b": 3.905, "c": 10.34}, "sites": [["Zr", "1a", 0, 0, 0], ["Zr", "1b", 0, 0.5, 0.2933], ["Zr", "1c", 0.5, 0, 0.4988], ["Zr", "1d", 0.5, 0.5, 0.7924], ["Mn", "1a", 0, 0, 0.7246], ["Ga", "1b", 0, 0.5, 0.5666], ["Ga", "1c", 0.5, 0, 0.2255], ["Ga", "1d", 0.5, 0.5, 0.0707]], "relaxed_in": "r²SCAN", "before_relaxation": {"source": "a guess, made by putting other elements into a known structure and scaling its cell", "space_group": "Pmm2", "cell": {"a": 3.768, "b": 3.898, "c": 10.217}, "sites": [["Zr", "1a", 0, 0, 0], ["Zr", "1b", 0, 0.5, 0.3078], ["Zr", "1c", 0.5, 0, 0.5181], ["Zr", "1d", 0.5, 0.5, 0.7964], ["Mn", "1a", 0, 0, 0.7443], ["Ga", "1b", 0, 0.5, 0.5835], ["Ga", "1c", 0.5, 0, 0.2373], ["Ga", "1d", 0.5, 0.5, 0.0782]]}}, "run_times": {"relaxation_and_ground_state": ["The learned potential PET-OMat, first guess at the structure, which DFT may not use (8 atoms): 12 s on 4 vCPUs (AMD EPYC).", "r²SCAN single point, 2 runs (8 atoms, spin-polarised): 38 s (60 k-points) and 73 s (288 k-points, light settings) on 4 vCPUs (AMD EPYC).", "r²SCAN relaxation, 2 runs (spin-polarised): 31 s (8 atoms, 270 k-points, 7 steps) and 48 s (16 atoms, 308 k-points, 4 steps) on 16 vCPUs (AMD EPYC).", "r²SCAN single point, 5 runs (8 atoms, spin-polarised, light settings): from 24 s (288 k-points) to 31 s (300 k-points) on 4 vCPUs (AMD EPYC), summing to 2.2 min.", "r²SCAN single point, 10 runs (spin-polarised): from 17 s (16 atoms, 147 k-points, light settings) to 61 s (32 atoms, 90 k-points, light settings) on 16 vCPUs (AMD EPYC), summing to 4.3 min.", "r²SCAN single point with band energies (16 atoms, 308 k-points, bands at 168 k-points, spin-polarised): 95 s on 16 vCPUs (AMD EPYC).", "Together these used 2.2 vCPU-hours."]}}